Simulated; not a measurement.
{"material": "amorphous Sb₅₈Se₄₂", "family": "infrared chalcogenide glasses", "design": {"base": "Se", "second": "Sb", "second_percent": 58, "third": null, "third_percent": 0, "fourth": null, "fourth_percent": 0}, "nominal_atomic_percent": {"Sb": 58.0, "Se": 42.0}, "method": "One cell of this glass, which learned potentials quenched from the melt and DFT then relaxed. One cell's values scatter about the glass's. The melts were cooled under a load, which was chosen to bring six trial glasses near their measured densities. So fast a quench leaves more disorder than a real glass has, and the composition may really crystallise or unmix. VASP then calculated the cells in r²SCAN+rVV10 at one k-point, without spin. A cell counts as relaxed if no force is over 0.15 eV/Å. A learned potential proposes how the ions follow a strain or a field, and directions in which it slides are pinned. That can leave one cell's modulus a fifth too high. The moduli are Voigt's averages, an upper bound. Neighbours are counted within 0.4 Å of the sum of their covalent radii but not across four-membered rings, and their means are over the atoms. The mean bond length averages each kind of bond's median. The formation energy is from the elements' crystals and molecules, whose runs had their own cutoff and k-meshes, with no correction. The electrons' responses are plain r²SCAN's. The spectrum is of independent electrons on a finer mesh, with the empty bands raised by HSE06's shift. Tauc's line is fitted where α is 100,000 to 400,000 per cm. The index is at 1550 nm, from that spectrum alone. The index leaves out the defects' absorption, below the Tauc gap or under 0.25 eV in r²SCAN. A nearly gapless cell's index can be a fifth from the others'.", "check_against_measurements": {"summary": "Against measurements on chalcogenide films and glasses, this method's mean error, and its root-mean-square error in a change, were: density 3% low and 4% (32 cases, and 1 with no value); Young's modulus 14% low and 20% (32 cases); index 7% high and 11% (18 cases); dielectric constant κ 4% high and 24% (8 cases, and 2 with no value); Tauc gap 22% low and 29% (27 cases). Over amorphous materials of all sorts, they were 1% high and 2% for 50 bond lengths, and 1% high and 13% for 53 coordination numbers. Between like materials the Tauc gap did no better than predicting no change. There were too few cases to judge dielectric constant κ. No formation energy or thermal conductivity was compared.", "properties": {"density": {"bar": "met", "least_change_taken_as_resolved": "10%"}, "Young's modulus": {"bar": "missed, with an error in a change of 20%, against a bar of 13% and 44% for predicting no change", "least_change_taken_as_resolved": "22%"}, "refractive index": {"bar": "missed, with an error in a change of 11%, against a bar of 3.5% and 22% for predicting no change", "least_change_taken_as_resolved": "13%"}, "mean bond length": {"bar": "missed, with an error in a change of 2.7% among films, against a bar of 2% and 22% for predicting no change", "least_change_taken_as_resolved": "4%"}, "mean coordination number": {"bar": "missed, with an error in a change of 13% (15% among films), against a bar of 10% and 69% for predicting no change", "least_change_taken_as_resolved": "17%"}}, "failed": {"Tauc gap, between like materials": "an error in a change of 29%, against a bar of 9% and 24% for predicting no change"}}, "atoms_in_the_cell": {"Sb": 58, "Se": 42}, "density_g_per_cm3": 5.474, "youngs_modulus_gpa": 24.411, "mean_coordination": 2.72, "mean_bond_length_angstrom": 2.74, "formation_energy_ev_per_atom": -0.073, "bulk_modulus_gpa": 18.239, "shear_modulus_gpa": 9.558, "failures": [], "structure_from_the_learned_potential": {"cubic_cell_side_angstrom": 14.394, "positions_angstrom": {"Sb": [[2.622, 6.583, 7.053], [3.964, 0.006, 6.124], [0.805, 3.534, 8.075], [9.32, 12.335, 5.026], [5.676, 3.093, 12.192], [0.153, 0.153, 10.058], [9.309, 9.636, 11.039], [3.356, 13.001, 10.495], [5.798, 10.613, 4.669], [8.395, 9.675, 5.607], [14.142, 9.047, 7.112], [2.605, 11.867, 3.174], [4.54, 2.831, 6.287], [3.874, 0.306, 14.002], [11.429, 6.479, 8.161], [6.854, 3.315, 1.792], [7.539, 2.081, 7.361], [11.128, 12.016, 2.589], [2.877, 10.748, 5.833], [12.689, 0.242, 0.245], [2.761, 4.565, 13.847], [10.651, 0.471, 2.27], [0.569, 0.659, 7.228], [5.484, 8.751, 8.457], [2.135, 10.376, 0.461], [7.139, 13.109, 9.172], [9.344, 2.512, 5.202], [11.8, 8.094, 3.759], [9.429, 1.036, 12.532], [4.069, 14.318, 3.276], [8.264, 6.56, 7.422], [1.546, 8.324, 4.937], [8.534, 6.774, 10.777], [0.661, 1.159, 3.905], [11.72, 12.349, 6.619], [0.57, 1.834, 1.128], [10.052, 5.037, 13.838], [3.557, 5.4, 3.07], [3.367, 2.357, 8.858], [10.569, 9.135, 13.882], [13.2, 4.093, 1.446], [8.769, 10.473, 1.316], [9.024, 5.462, 4.777], [7.959, 12.283, 13.478], [6.524, 12.748, 2.829], [12.053, 0.839, 6.911], [2.848, 7.841, 11.577], [8.957, 8.15, 3.268], [11.67, 11.82, 9.48], [6.853, 13.664, 6.337], [14.341, 7.253, 0.225], [0.716, 10.797, 12.326], [6.091, 9.276, 0.622], [14.321, 12.829, 3.436], [0.195, 12.142, 6.202], [12.494, 11.225, 14.392], [4.801, 4.701, 9.871], [11.514, 3.252, 10.092]], "Se": [[14.283, 9.839, 1.741], [1.717, 13.288, 14.125], [12.558, 1.669, 4.302], [8.988, 0.911, 9.099], [2.435, 5.307, 11.027], [11.639, 5.655, 4.713], [11.787, 9.249, 9.806], [3.382, 3.191, 1.784], [13.931, 4.827, 13.444], [7.855, 4.413, 8.774], [14.15, 3.302, 10.446], [8.509, 0.583, 0.527], [5.319, 13.945, 11.91], [6.166, 5.239, 3.426], [8.716, 11.041, 8.769], [5.185, 8.718, 3.013], [7.313, 1.636, 3.78], [8.264, 6.898, 13.418], [10.484, 12.318, 12.593], [0.263, 8.337, 11.519], [8.461, 3.489, 12.187], [5.33, 5.194, 13.65], [5.357, 6.838, 6.641], [11.44, 7.121, 0.898], [11.573, 3.87, 7.562], [2.482, 4.204, 5.164], [0.311, 5.934, 2.529], [2.711, 7.543, 0.081], [11.692, 2.192, 13.22], [3.338, 10.773, 11.854], [2.864, 8.708, 8.796], [11.371, 6.005, 10.778], [11.985, 0.43, 9.8], [4.658, 11.924, 8.621], [6.895, 10.307, 12.129], [5.316, 11.776, 0.703], [14.107, 6.539, 7.98], [14.388, 11.924, 9.478], [11.672, 9.15, 6.202], [9.348, 4.16, 1.827], [2.837, 2.223, 12.489], [5.838, 7.47, 10.71]]}}, "structure_relaxed_by_dft": {"cubic_cell_side_angstrom": 14.657, "positions_angstrom": {"Sb": [[2.964, 6.875, 7.391], [3.907, 14.558, 6.324], [0.864, 3.657, 7.931], [9.609, 12.796, 5.221], [5.864, 3.31, 11.929], [0.16, 0.409, 10.207], [9.421, 10.477, 11.431], [3.137, 13.106, 11.072], [5.95, 10.661, 4.778], [8.716, 10.081, 5.697], [14.41, 9.263, 7.296], [2.419, 12.109, 3.273], [4.514, 2.772, 6.194], [4.107, 0.49, 13.992], [11.639, 6.773, 8.502], [6.78, 3.287, 1.658], [7.422, 1.882, 7.428], [11.856, 11.921, 2.941], [2.95, 10.997, 5.903], [13.063, 14.623, 14.587], [2.988, 4.587, 13.973], [11.062, 14.506, 1.972], [0.225, 0.787, 7.325], [5.687, 9.44, 8.688], [2.484, 9.861, 1.098], [7.278, 13.161, 9.242], [9.221, 2.57, 5.275], [12.069, 7.845, 3.987], [9.756, 1.025, 12.313], [3.952, 14.519, 3.459], [7.536, 6.601, 7.151], [1.753, 8.472, 5.179], [8.734, 7.673, 10.909], [0.038, 1.096, 3.88], [11.745, 12.781, 7.132], [0.577, 1.488, 1.096], [10.092, 5.01, 13.749], [3.373, 5.294, 3.139], [3.412, 2.612, 8.82], [11.117, 9.188, 14.263], [13.473, 3.779, 1.278], [9.33, 10.437, 1.547], [8.721, 5.374, 4.698], [8.296, 12.935, 14.414], [6.355, 12.927, 3.06], [11.827, 0.967, 7.464], [2.993, 7.895, 12.067], [9.254, 8.359, 3.48], [12.008, 11.924, 9.993], [6.916, 13.773, 6.419], [14.552, 7.05, 0.323], [1.249, 10.912, 13.274], [6.549, 9.622, 0.68], [14.444, 12.937, 4.032], [0.121, 12.489, 6.887], [13.249, 11.013, 0.554], [4.712, 5.022, 9.8], [12.079, 3.817, 10.657]], "Se": [[0.056, 9.462, 2.166], [1.916, 13.888, 13.461], [12.097, 1.34, 3.896], [9.189, 0.878, 9.025], [2.382, 5.532, 11.205], [11.295, 5.715, 5.313], [12.598, 9.498, 9.762], [3.357, 3.209, 1.624], [14.405, 4.682, 13.681], [7.4, 4.587, 8.68], [0.078, 3.429, 10.41], [7.793, 0.851, 14.01], [5.298, 14.289, 11.848], [5.994, 5.004, 3.453], [8.603, 10.907, 8.927], [5.691, 8.764, 3.003], [7.648, 1.536, 3.486], [8.557, 7.14, 13.432], [10.662, 12.984, 13.417], [0.524, 8.637, 12.12], [8.84, 3.6, 11.861], [5.61, 5.18, 13.692], [5.174, 7.058, 6.002], [11.747, 7.059, 0.929], [11.52, 4.147, 8.153], [2.348, 3.764, 5.076], [0.182, 5.647, 2.582], [2.838, 7.355, 0.197], [11.847, 2.086, 13.614], [3.69, 10.88, 12.264], [3.09, 8.905, 9.055], [12.027, 6.43, 11.089], [12.203, 0.659, 10.067], [4.859, 11.932, 9.03], [7.247, 11.302, 12.564], [5.321, 11.938, 0.832], [14.161, 6.703, 7.79], [14.592, 12.354, 9.989], [12.225, 9.636, 5.96], [9.124, 4.495, 1.463], [3.186, 2.41, 12.477], [6.157, 8.208, 10.913]]}}, "run_times": ["melt and quench on a learned NEP in LAMMPS, and an anneal on PET-MAD-S 1.6, 6 runs (100 atoms): 1,159 to 1,440 s each on 4 vCPUs (AMD EPYC).", "r²SCAN+rVV10 relaxation in VASP, 6 runs (100 atoms): 382 to 1,646 s each on 16 vCPUs (AMD EPYC, Intel Xeon).", "r²SCAN response to a field in VASP, 2 runs (100 atoms): 2,043 to 2,903 s each on 16 vCPUs (AMD EPYC, Intel Xeon).", "r²SCAN+rVV10 force constants in VASP, 2 runs (100 atoms): 474 to 658 s each on 16 vCPUs (AMD EPYC).", "r²SCAN+rVV10 elastic constants in VASP, 6 runs (100 atoms): 641 to 1,505 s each on 16 vCPUs (AMD EPYC).", "HSE06 levels in VASP, 4 runs (100 atoms): 167 to 205 s each on 16 vCPUs (AMD EPYC, Intel Xeon).", "r²SCAN optical spectrum in VASP, 4 runs (100 atoms): 379 to 614 s each on 16 vCPUs (AMD EPYC, Intel Xeon).", "r²SCAN response to a field in VASP, with no result, 2 runs: 122 to 6,990 s each on 16 vCPUs (AMD EPYC)."]}